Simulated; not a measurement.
{"formula": "Nb2Rh9Pd", "space_group": "P4/mmm", "property": "optical response and colour of a metal", "method": {"name": "r²SCAN", "program": "dft", "known_error": "In our tests on 21 metals, its reflectance near 633 nm missed the measured one by 4 percentage points in the median, but by 19 to 28 in copper, TiN and AuAl₂, and in an earlier test by 38 in VN."}, "notes": ["The spectrum is that of independent particles, without local fields or spin–orbit coupling. The free electrons' damping isn't calculated, but taken as 0.1 eV. The transitions between bands are smeared by 0.1 eV, and their lifetimes, which would smooth peaks and dips, are left out.", "A reflectance is a flat surface's at normal incidence, and the colour is that of its mirror reflection in daylight. They and ε are means over polarisations. The film is free-standing and has that mean ε, and the sunlight is AM1.5G. The sphere is far smaller than the wavelength, and a value for a range is a mean over photon energy. The dip is the lowest clear local minimum from 390 to 750 nm, and its place is only rough.", "The lowest plasmon is taken as the first energy at which ε₁ rises through zero with an ε₂ under 2, or under 5 if that zero is sharp. The strongest peak of energy loss can lie far higher. Over 8 eV ε₁ often grazes zero, so the plasmon can be many eV wide, and another zero could have counted. Its energy hasn't been tested against measurement."], "structure": {"cell": {"a": 3.857, "c": 11.563}, "sites": [["Nb", "2g", 0, 0, 0.3303], ["Rh", "1c", 0.5, 0.5, 0], ["Rh", "2e", 0, 0.5, 0.5], ["Rh", "2h", 0.5, 0.5, 0.334], ["Rh", "4i", 0, 0.5, 0.1689], ["Pd", "1a", 0, 0, 0]], "relaxed_in": "r²SCAN", "starting_structure": "a calculated one from the Alexandria database"}, "values": {"unscreened_plasma_energy_of_free_electrons_eV": 5.07, "least_unscreened_plasma_energy_over_polarisations_eV": 4.19, "polarisation_of_plasmon_and_onset": "across c", "lowest_plasmon_eV": 9.47, "interband_onset_eV": null, "reflectance_percent": {"450 nm": 65, "550 nm": 69, "633 nm": 69, "650 nm": 68}, "permittivity_at_633_nm": {"ε1": -8.7, "ε2": 46}, "dip_in_reflectance": {"wavelength_nm": 450, "reflectance_percent": 65}, "interband_ε2": {"0.5 eV": 135, "0.75 eV": 95, "1 eV": 76, "1.25 eV": 55, "1.5 eV": 44, "2 eV": 45, "3 eV": 28, "5 eV": 6.9}, "plasmonic_quality_−ε1/ε2_at_633_nm": 0.19, "colour_CIELAB": {"L*": 86, "a*": -1, "b*": 3, "C*": 3}, "sunlight_absorbed_by_an_opaque_piece_percent": 29, "daylight_through_a_10_nm_film_percent": 9, "width_of_hyperbolic_range_eV": 0.0, "absorption_of_a_small_sphere_in_water_um2_per_um3": {"400 to 700 nm": 7.6, "700 to 1350 nm": 2.8}, "mean_interband_ε2_from_800_to_2500_nm": 75}, "ground_state": {"method": "r²SCAN", "program": "dft", "energy_above_hull_meV_per_atom": 31, "magnetic_order": "none"}, "notes_on_the_results": {"notes": ["The free electrons' plasma energy is 5.07 eV (5.5 across c and 4.2 along c). The plasmon is given for light polarised across c, where the crystal conducts best. With the transitions between bands, the lowest plasmon lies at 9.47 eV, where that polarisation's ε₁ rises through zero and ε₂, with the free electrons' part, is 1.2.", "For light polarised across c, the ε₂ of the transitions between bands is already over 1 at 0.3 eV, the lowest energy that is looked at, so no onset is given. A clear window, in which it stays under 1 just above the plasmon, is looked for only where the plasmon lies under 5 eV.", "At 633 nm, depending on the polarisation, it reflects 68% across c and 71% along c, a contrast of 3 points.", "The absorption of a small sphere of it in water has no strong, clear peak between 0.5 and 5 eV, but rises to 51 μm² per μm³ by 5 eV. The sphere's plasmon needs ε₁ near −3.5 and a small ε₂.", "From 0.71 eV to 0.93 eV, ε₁ is negative for one polarisation and positive for another, and that is the widest of several such stretches. But to count as hyperbolic it has to be larger in size than ε₂ in both, and no such range is 0.05 eV wide. Within that stretch it comes nearest at 0.88 eV, where ε is −41 + 83i across c and 2.0 + 98i along c."]}, "run_times": {"this_property": ["r²SCAN single point with independent-particle optics (12 atoms, 384 k-points, 192-point k-mesh for the optics, 216 bands, k·p interpolation between the k-points): 3.4 min on 4 vCPUs (Intel Xeon)."]}}